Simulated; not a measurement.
{"formula": "Na2PtI6", "space_group": "R-3", "property": "Bader charges", "method": {"name": "r²SCAN+rVV10, with Bader's analysis of the density", "program": "our DFT code", "known_error": "In our tests on over 100 crystals, our DFT code's and VASP's mean charges of an element differed by 0.01 e in the median, and by about 0.3 e at most, in perchlorates, where our DFT code's match a calculation with all the electrons."}, "notes": ["A Bader charge is not an oxidation state: in a salt it's usually smaller, and in an alloy it also counts how the atoms share the space.", "Our own script averages the atoms' charges, and gives any maximum of the density on a bond between two like atoms of a non-metal or metalloid to those atoms.", "The values leave out spin–orbit coupling.", "The remaining notes are on the crystal's structure and ground state.", "In our tests on compounds of Rh, Ir, Pd, Pt or Au with oxygen or a halogen, the gap in r²SCAN+rVV10 was typically 30 to 50% narrower than HSE06's, which may itself be too wide.", "With spin–orbit coupling a gap in r²SCAN+rVV10 is usually too narrow, so it needn't be nearer the real one than the gap without."], "values": {"mean_charges_e": {"Na": 0.86, "Pt": 0.14, "I": -0.31}, "mean_basin_volumes_Å3": {"Na": 10.3, "Pt": 18.7, "I": 45.6}}, "structure": {"cell": {"a": 7.556, "c": 19.004}, "sites": [["Na", "6c", 0, 0, 0.3127], ["Pt", "3a", 0, 0, 0], ["I", "18f", 0.0396, 0.3068, 0.0835]], "relaxed_in": "r²SCAN+rVV10", "starting_structure": "a calculated one, made by putting other elements into a structure from the Materials Project or the Crystallography Open Database and relaxing it with the learned potential PET-OMat"}, "ground_state": {"method": "r²SCAN+rVV10", "program": "our DFT code", "energy_above_hull_meV_per_atom": 7, "magnetic_order": "none"}, "run_times": {"this_property": ["Our DFT code, r²SCAN+rVV10 single point with Bader charges (9 atoms, 5×5×5 k-mesh): 36 s on 4 vCPUs (Intel Xeon)."]}}